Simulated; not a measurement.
{"material": "amorphous SiO₂/largely crystalline HfO₂ with an oxide layer of Sn, at 3.6×10¹⁴ cations/cm²", "family": "thinner and thicker dipole layers between amorphous silica and largely crystalline hafnia", "design": {"dopant": "Sn", "codopant": null, "share": 50, "cations": 4}, "added_cations_1e14_per_cm2": {"Sn": 3.63}, "method": "Learned potentials made this structure. NEP89 quenched the two films, and PET-MAD relaxed them, and then, with every mass set to 25 u, melted the middle of the stack at 5000 K, held it at 3200 K for 4.5 ps, cooled it to 1400 K in 9 ps and then to 100 K, and relaxed it. r²SCAN at 500 eV (PAW, Γ point, dipole correction) then relaxed it for up to 12 steps, towards 0.12 eV/Å. Atoms tagged 0 stayed where the potentials put them, and those tagged 2 moved as one body. The undoped stacks' and crystalline oxides' values were calculated beforehand in the DFT code, with the same PAW files. A threshold shift is the vacuum step of a blank, which is the same stack with a layer of HfO₂, less this stack's. The blank's layer has as many cations as this one. What HSE06 adds to the blank is taken from a blank with eight. No cell was tested for whether bonds still join the silica to the hafnia.", "check_against_measurements": "At this dose the method failed its check. With La, Al and Y, mean shifts from the blank were 0.165 V off, where predicting no shift gives 0.166, though the three came out in the measured order. From the stack with no layer, which wasn't the check's zero, they were 0.05 V off. The measured values were interpolated or scaled from other doses, and the other elements and quantities are unchecked at this one. No measured shift was compared for Sn.", "limits": "There is no silicon channel, gate metal or fixed charge, and the layer was put at the interface by hand. The potentials have no explicit long-range electrostatics. PET-MAD's energies favour large dipoles more than r²SCAN's do, so it probably exaggerates differences between layers. The slab's free faces can set its gap. The melt's height is fixed by an assumed volume for each oxide, which the added thickness mostly repeats.", "note": "This is one small glass. Its step scatters from glass to glass by 0.6 to 1.2 V, depending on the layer, so only the mean of many is a prediction. A state's shares are as the DFT code divides it among the atoms, and another division would give other shares.", "zero_of_the_shifts": "The blank only adds HfO₂ to HfO₂, which should shift nothing, yet its vacuum step lies 0.21 ± 0.05 V from that of the stack with no layer, for an unknown cause. So the zero of these shifts is unsure by about that much, and those from the blank were mostly more negative than the measured ones. This layer's mean shift is negative from the blank and positive from the stack with no layer, so the calculation doesn't show which way it moves a threshold.", "threshold_shift_of_all_cells_V": {"mean": -0.082, "standard_error": 0.066, "cells": 118, "mean_from_the_stack_with_no_layer": 0.111}, "r2SCAN": {"vacuum_step_hafnia_less_silica_eV": -1.467, "slab_gap_eV": 3.432, "highest_filled_state_shares": {"Si": 0.0, "O": 0.95, "Hf": 0.05, "Sn": 0.0}, "lowest_empty_state_shares": {"Si": 0.04, "O": 0.57, "Hf": 0.07, "Sn": 0.33}, "threshold_shift_V": -0.189, "largest_force_left_eV_per_angstrom": 0.4, "dopants": {"Sn": {"effective_coordination_number": 4.91, "oxygen_bond_angstrom": 2.019, "share_of_its_oxygens_on_Si": 0.33, "share_of_its_oxygens_on_Hf": 0.81}}, "Si_O_Si_bridges": 42, "oxygens_on_one_Si": 13, "O_O_bonds": 0}, "structure_from_the_learned_potentials": {"cell_angstrom": [10.5, 10.5, 28.0], "elements": "Si O O Si O O Si O O O O O O O O O O O Si Si O Si O O O O Si Si O O Si O O Si Si O Si O Si Si O O O O Si Si O O O O O O O Si Si O O O Si Si Si O O Si O O O Si O O O Si O O O O Hf O O O O Hf O O O O Hf O O O O O O Hf O Hf O O Hf O O O O Hf Hf Hf Hf Hf O Hf Hf Hf Hf O Hf Hf Hf O Hf O O O O Hf O Hf O O O O O O O O O O Hf O O Hf O Hf O O O Sn O Sn O Sn Sn O O O O O", "tags": "001001101000110110010000100110111011001001111000011011011100100101110101111211211112112222121222212212221121211121221122111221112212122211222112111111111111", "positions_angstrom": [[9.808, 4.388, 6.093], [6.827, 3.411, 7.886], [0.079, 3.668, 12.551], [0.954, 9.727, 6.54], [6.502, 7.398, 5.544], [5.051, 6.769, 9.856], [2.949, 4.473, 9.298], [2.878, 5.903, 8.449], [8.498, 7.756, 9.854], [0.759, 0.532, 5.554], [5.803, 4.938, 6.096], [9.678, 7.114, 7.548], [5.766, 5.821, 12.258], [1.944, 1.986, 11.486], [9.866, 4.404, 7.707], [3.126, 8.366, 9.374], [6.827, 0.472, 11.624], [4.779, 7.23, 7.381], [6.358, 0.833, 6.528], [7.966, 0.838, 13.09], [8.28, 4.0, 5.698], [10.03, 7.358, 5.985], [0.396, 3.266, 5.6], [7.738, 0.859, 7.427], [6.393, 4.495, 10.133], [0.888, 8.255, 5.859], [6.811, 3.658, 6.29], [0.335, 6.499, 11.649], [6.485, 8.271, 11.609], [4.859, 0.7, 7.244], [10.471, 4.295, 9.225], [9.569, 7.08, 12.463], [5.905, 3.036, 12.211], [3.263, 0.778, 7.678], [5.815, 3.417, 9.101], [3.04, 4.559, 10.928], [3.914, 7.117, 8.724], [10.159, 9.804, 7.562], [5.748, 1.648, 11.337], [6.037, 6.415, 6.739], [4.265, 3.652, 8.705], [7.839, 0.165, 16.704], [5.894, 1.948, 9.772], [1.502, 3.791, 8.997], [5.323, 7.17, 11.409], [0.844, 1.93, 6.405], [7.196, 6.24, 7.898], [6.655, 10.052, 5.547], [10.175, 5.834, 5.418], [8.608, 1.947, 12.098], [0.068, 5.576, 10.325], [2.39, 1.992, 6.968], [8.63, 9.796, 12.698], [2.911, 0.873, 10.89], [7.415, 8.677, 5.941], [6.567, 0.767, 13.981], [9.531, 3.304, 10.104], [3.162, 0.94, 9.291], [9.21, 0.554, 8.074], [8.287, 7.394, 8.316], [9.174, 0.578, 15.764], [6.299, 2.237, 5.683], [8.869, 8.301, 5.297], [2.685, 8.417, 10.954], [10.222, 1.77, 7.605], [8.113, 4.49, 12.102], [4.31, 1.061, 11.714], [6.538, 4.488, 11.733], [7.6, 8.695, 7.584], [8.91, 0.217, 9.641], [2.43, 9.941, 7.208], [9.245, 3.353, 11.721], [7.426, 2.804, 17.956], [9.924, 6.987, 15.206], [6.158, 5.288, 19.034], [6.247, 8.991, 22.692], [7.938, 6.313, 18.447], [8.649, 8.094, 17.6], [2.749, 8.994, 22.694], [6.324, 0.205, 18.998], [1.362, 5.818, 12.895], [4.959, 0.994, 15.009], [7.104, 8.224, 15.005], [4.494, 6.588, 20.689], [2.356, 9.933, 11.314], [3.205, 1.26, 16.65], [4.492, 2.59, 22.266], [9.745, 6.552, 22.65], [0.996, 9.313, 20.88], [2.746, 3.739, 22.703], [2.77, 0.256, 19.05], [6.243, 1.298, 22.636], [3.604, 10.195, 14.506], [2.746, 10.428, 21.16], [0.988, 1.343, 20.681], [6.248, 10.429, 21.164], [4.492, 1.338, 20.68], [0.823, 6.89, 17.711], [9.747, 10.432, 21.166], [9.747, 8.996, 22.698], [9.987, 1.427, 16.859], [4.497, 9.311, 20.874], [7.996, 1.342, 20.684], [4.497, 7.844, 22.27], [1.026, 1.108, 18.324], [8.065, 1.149, 18.559], [0.993, 2.59, 22.27], [2.048, 3.666, 12.476], [6.24, 3.739, 22.693], [3.154, 3.398, 16.356], [0.0, 8.321, 16.785], [1.007, 5.045, 18.314], [7.998, 7.845, 22.271], [5.188, 10.25, 16.668], [6.244, 5.179, 21.169], [2.744, 5.18, 21.176], [4.414, 6.538, 18.449], [9.825, 0.266, 19.09], [0.996, 7.847, 22.275], [9.744, 1.3, 22.641], [9.618, 5.18, 19.013], [4.538, 2.94, 18.176], [9.666, 9.575, 15.263], [9.746, 5.182, 21.177], [7.999, 6.591, 20.688], [8.76, 8.158, 13.971], [2.789, 5.411, 19.085], [6.223, 7.654, 18.229], [7.996, 4.065, 20.883], [8.0, 9.313, 20.878], [4.364, 5.174, 16.884], [2.746, 6.552, 22.647], [2.769, 3.408, 14.337], [2.742, 1.297, 22.631], [0.995, 4.066, 20.888], [6.249, 6.549, 22.641], [3.002, 9.465, 16.249], [7.486, 5.382, 16.8], [4.491, 4.062, 20.878], [7.994, 2.593, 22.27], [9.743, 3.742, 22.703], [4.502, 1.044, 18.462], [1.21, 9.901, 17.148], [0.992, 6.593, 20.693], [3.716, 8.078, 17.469], [1.247, 6.237, 14.846], [1.578, 3.033, 17.928], [6.791, 8.906, 16.833], [1.275, 7.687, 11.138], [6.069, 4.04, 17.231], [7.89, 9.426, 10.748], [1.815, 8.048, 15.364], [5.168, 2.91, 15.688], [1.577, 4.876, 16.225], [3.862, 7.765, 11.885], [8.897, 1.334, 14.41]]}, "structure_after_r2SCAN": {"cell_angstrom": [10.5, 10.5, 28.0], "elements": "Si O O Si O O Si O O O O O O O O O O O Si Si O Si O O O O Si Si O O Si O O Si Si O Si O Si Si O O O O Si Si O O O O O O O Si Si O O O Si Si Si O O Si O O O Si O O O Si O O O O Hf O O O O Hf O O O O Hf O O O O O O Hf O Hf O O Hf O O O O Hf Hf Hf Hf Hf O Hf Hf Hf Hf O Hf Hf Hf O Hf O O O O Hf O Hf O O O O O O O O O O Hf O O Hf O Hf O O O Sn O Sn O Sn Sn O O O O O", "tags": "001001101000110110010000100110111011001001111000011011011100100101110101111211211112112222121222212212221121211121221122111221112212122211222112111111111111", "positions_angstrom": [[9.808, 4.388, 6.093], [6.827, 3.411, 7.886], [-0.024, 3.402, 12.575], [0.954, 9.727, 6.54], [6.502, 7.398, 5.544], [5.067, 6.773, 9.866], [2.934, 4.457, 9.27], [2.878, 5.903, 8.449], [8.516, 7.731, 9.842], [0.759, 0.532, 5.554], [5.803, 4.938, 6.096], [9.678, 7.114, 7.548], [5.701, 5.728, 12.276], [1.791, 1.956, 11.282], [9.866, 4.404, 7.707], [3.167, 8.384, 9.377], [6.605, 0.279, 11.402], [4.779, 7.23, 7.381], [6.358, 0.833, 6.528], [7.8, 0.789, 12.914], [8.28, 4.0, 5.698], [10.03, 7.358, 5.985], [0.396, 3.266, 5.6], [7.738, 0.859, 7.427], [6.404, 4.474, 10.135], [0.888, 8.255, 5.859], [6.811, 3.658, 6.29], [0.357, 6.447, 11.564], [6.651, 8.065, 11.72], [4.859, 0.7, 7.244], [10.484, 4.245, 9.194], [9.555, 7.077, 12.239], [5.839, 2.988, 12.166], [3.263, 0.778, 7.678], [5.809, 3.424, 9.089], [2.988, 4.497, 10.903], [3.914, 7.117, 8.724], [10.159, 9.804, 7.562], [5.69, 1.61, 11.269], [6.037, 6.415, 6.739], [4.265, 3.652, 8.705], [7.694, 0.064, 16.333], [5.818, 1.942, 9.722], [1.512, 3.747, 8.929], [5.361, 7.109, 11.438], [0.844, 1.93, 6.405], [7.196, 6.24, 7.898], [6.655, 10.052, 5.547], [10.175, 5.834, 5.418], [8.332, 1.887, 11.837], [0.109, 5.523, 10.251], [2.39, 1.992, 6.968], [8.548, 9.805, 12.533], [2.837, 0.848, 10.852], [7.415, 8.677, 5.941], [6.358, 0.765, 13.693], [9.534, 3.273, 10.076], [3.216, 0.893, 9.292], [9.21, 0.554, 8.074], [8.287, 7.394, 8.316], [9.046, 0.48, 15.458], [6.299, 2.237, 5.683], [8.869, 8.301, 5.297], [2.737, 8.394, 10.963], [10.222, 1.77, 7.605], [8.086, 4.428, 12.111], [4.198, 1.162, 11.78], [6.512, 4.431, 11.736], [7.6, 8.695, 7.584], [8.915, 0.196, 9.625], [2.43, 9.941, 7.208], [9.163, 3.25, 11.673], [7.304, 2.663, 17.672], [9.698, 6.937, 14.912], [6.102, 5.124, 18.592], [6.197, 8.799, 22.243], [7.868, 6.188, 18.016], [8.581, 8.011, 17.369], [2.698, 8.802, 22.245], [6.281, -0.01, 18.533], [1.229, 5.648, 12.81], [4.484, 1.187, 14.189], [6.925, 8.122, 14.802], [4.443, 6.396, 20.24], [2.357, 9.902, 11.322], [3.054, 1.158, 16.228], [4.441, 2.398, 21.816], [9.695, 6.36, 22.201], [0.945, 9.121, 20.431], [2.695, 3.547, 22.254], [2.742, 0.078, 18.599], [6.192, 1.105, 22.187], [3.468, 10.045, 14.07], [2.695, 10.236, 20.711], [0.937, 1.15, 20.232], [6.197, 10.236, 20.714], [4.441, 1.146, 20.231], [0.724, 6.581, 16.924], [9.696, 10.24, 20.717], [9.697, 8.804, 22.249], [9.836, 1.328, 16.574], [4.446, 9.119, 20.425], [7.945, 1.149, 20.235], [4.447, 7.652, 21.821], [0.97, 0.942, 17.958], [8.033, 1.009, 18.149], [0.942, 2.398, 21.821], [1.945, 3.553, 12.383], [6.19, 3.547, 22.244], [3.147, 3.243, 16.104], [-0.166, 8.286, 16.468], [0.931, 4.842, 17.877], [7.948, 7.652, 21.822], [4.964, 10.163, 16.285], [6.193, 4.987, 20.72], [2.694, 4.988, 20.727], [4.345, 6.385, 18.002], [9.774, 0.03, 18.667], [0.946, 7.654, 21.826], [9.693, 1.108, 22.192], [9.568, 5.055, 18.574], [4.416, 2.813, 17.787], [9.521, 9.48, 14.961], [9.695, 4.99, 20.728], [7.948, 6.398, 20.239], [8.514, 8.05, 13.675], [2.699, 5.271, 18.618], [6.135, 7.502, 17.856], [7.946, 3.872, 20.434], [7.949, 9.121, 20.429], [4.346, 5.041, 16.457], [2.695, 6.359, 22.198], [2.98, 2.813, 13.966], [2.691, 1.105, 22.182], [0.944, 3.874, 20.439], [6.198, 6.357, 22.192], [2.93, 9.371, 15.828], [7.476, 5.22, 16.374], [4.44, 3.87, 20.429], [7.943, 2.401, 21.821], [9.692, 3.549, 22.254], [4.454, 0.895, 17.985], [1.129, 9.774, 16.779], [0.941, 6.401, 20.244], [3.618, 7.866, 16.972], [1.057, 6.205, 14.759], [1.492, 2.883, 17.598], [6.524, 8.911, 16.55], [1.377, 7.586, 11.11], [6.053, 3.899, 16.806], [7.851, 9.386, 10.651], [1.665, 8.046, 14.893], [5.151, 2.752, 15.388], [1.55, 4.553, 15.711], [3.941, 7.794, 11.889], [8.745, 1.321, 14.165]]}, "run_times": ["melt and quench of 2 cells with the learned potential PET-MAD, 64 runs (156 atoms): 2,024 to 5,084 s each on 4 vCPUs (AMD EPYC, Intel Xeon).", "r²SCAN relaxation, 128 runs (156 atoms): 91 to 918 s each on 16 vCPUs (AMD EPYC, Intel Xeon).", "HSE06 single point, 4 runs (156 atoms): 401 to 711 s each on 16 vCPUs (AMD EPYC, Intel Xeon)."]}